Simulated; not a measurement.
{"formula": "Lu2Ti2O7", "space_group": "Fd-3m", "property": "Raman spectrum", "method": {"name": "harmonic modes at Γ, from force constants, Born charges and Raman tensors by perturbation theory in r²SCAN, with Placzek's formula for a powder's areas at 532 nm and 300 K, off resonance", "program": "The DFT code, with our own scripts for the modes, their symmetries and their areas", "known_error": "In our tests on 40 insulators, half of 110 measured Raman lines were met within 1.4%, and nine in ten within 7%; the line of largest area was the one that is measured strongest in 8 of 10 crystals (whose spectra we took from memory), and no efficiency was set against a measured one."}, "notes": ["Strongest means of largest area. Widths aren't calculated, and a narrow line may stand taller.", "Only a few kinds of bond are examined in naming a mode's motion, so it may also stretch others.", "The remaining notes are on the crystal's structure and ground state.", "A real form can lie above another if it is made at high pressure or temperature. DFT can also misrank two forms, as r²SCAN puts rutile above anatase, and hcp Co above bcc.", "In a wide-gap oxide of Ti, V, Nb, Ta, Mo or W, the gap in r²SCAN is typically 0 to 15% below the measured edge of absorption, by our tests."], "caution": "Some of these results are doubtful; see the notes after them.", "values": {"lines_allowed_by_symmetry": 6, "strongest_line_cm-1": 305, "strongest_line_percent_of_area": 59, "strongest_line_efficiency_1e-9_per_cm_per_sr": 690, "total_efficiency_1e-9_per_cm_per_sr": 1200, "lines": [{"frequency_cm-1": 305, "symmetry": "T2g", "area_percent_of_strongest": 100, "kinetic_energy_and_motion": "O 100%"}, {"frequency_cm-1": 330, "symmetry": "Eg", "area_percent_of_strongest": 20, "kinetic_energy_and_motion": "O 100%"}, {"frequency_cm-1": 451, "symmetry": "T2g", "area_percent_of_strongest": 2, "kinetic_energy_and_motion": "O 100%"}, {"frequency_cm-1": 513, "symmetry": "A1g", "area_percent_of_strongest": 48, "kinetic_energy_and_motion": "O 100%"}, {"frequency_cm-1": 575, "symmetry": "T2g", "area_percent_of_strongest": "<1", "kinetic_energy_and_motion": "O 100%"}, {"frequency_cm-1": 802, "symmetry": "T2g", "area_percent_of_strongest": "<1", "kinetic_energy_and_motion": "O 100%; stretches Ti–O"}], "optical_modes_by_where_symmetry_allows_them": {"Raman": "A1g + Eg + 4T2g", "infrared": "7T1u", "neither Raman nor infrared": "3A2u + 3Eu + 2T1g + 4T2u"}, "mean_electronic_permittivity": 5.47}, "structure": {"origin_choice": 2, "cell": {"a": 9.999}, "sites": [["Lu", "16c", 0, 0, 0], ["Ti", "16d", 0.5, 0.5, 0.5], ["O", "8a", 0.125, 0.125, 0.125], ["O", "48f", 0.4179, 0.125, 0.125]], "relaxed_in": "r²SCAN", "starting_structure": "a calculated one from the Materials Project"}, "ground_state": {"method": "r²SCAN", "program": "dft", "energy_above_hull_meV_per_atom": 19, "magnetic_order": "none"}, "notes_on_the_results": {"notes": ["The lowest frequency is too near zero to tell whether the crystal would distort, since for such a vibration a real one under 20 cm⁻¹ can't be told from an imaginary one.", "An imaginary mode, T2u at 18i cm⁻¹, isn't Raman-active, and so isn't among the lines.", "Its harmonic spectrum, by frozen waves, has a mode of 18i cm⁻¹ at Γ, so the crystal may distort at 0 K, and all of this is for the undistorted structure.", "The remaining notes are on the crystal's structure and ground state.", "The crystal lies 19 meV per atom above another structure of this formula, one built by analogy with a form of Tb₂Ti₂O₇, in space group P2_1."]}, "run_times": {"this_property": ["r²SCAN DFPT Γ-point phonons, permittivity and Born charges with their ground state (22 atoms, 4×4×4 k-mesh, further k-points of its own for the field's response): 55 s on 16 vCPUs (AMD EPYC).", "r²SCAN DFPT Raman tensors and χ⁽²⁾ with their ground state (22 atoms, 3×3×3 k-mesh, further k-points of its own for the field's response): 65 s on 16 vCPUs (AMD EPYC).", "Together these used 32 vCPU-minutes."]}}